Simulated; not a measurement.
{"formula": "BaRhB", "space_group": "P4/nmm", "property": "electric field gradients and quadrupole couplings", "method": {"name": "r²SCAN+rVV10", "program": "dft", "known_error": "These runs use the DFT code's usual PAW data, as the ground state did."}, "notes": ["The gradients are for atoms at rest. Vzz is the tensor's principal value of largest size. A coupling is the size of eQVzz/h, for the isotope's tabulated quadrupole moment Q (Stone, IAEA, INDC(NDS)-0833, 2021).", "The gradients are those of the magnetic state, whose order, uneven filling of the orbitals or slight distortion can give a site a gradient or an asymmetry that the structure's symmetry forbids. Where it makes a site's atoms differ, the largest is given. An NQR line leaves out the hyperfine field of that order, which would split it."], "caution": "Some of these results are doubtful; see the notes after them.", "structure": {"origin_choice": 2, "cell": {"a": 3.906, "c": 9.63}, "sites": [["Ba", "2c", 0.25, 0.25, 0.2851], ["Rh", "2a", 0.75, 0.25, 0], ["B", "2c", 0.25, 0.25, 0.9156]], "relaxed_in": "r²SCAN+rVV10", "starting_structure": "a calculated one from the Alexandria database"}, "values": {"sites": {"Ba": {"Vzz_1e21_V_per_m2": -15.9, "asymmetry": 0.0, "isotope": "137Ba", "quadrupole_coupling_size_MHz": 90.9, "highest_NQR_line_MHz": 45.4}, "Rh": {"Vzz_1e21_V_per_m2": 10.6, "asymmetry": 0.0}, "B": {"Vzz_1e21_V_per_m2": 0.78, "asymmetry": 0.0, "Vzz_axis": "along c", "isotope": "11B", "quadrupole_coupling_size_MHz": 0.77, "highest_NQR_line_MHz": 0.385}}}, "ground_state": {"method": "r²SCAN+rVV10", "program": "dft", "energy_above_hull_meV_per_atom": 7, "magnetic_order": "antiferromagnetic"}, "notes_on_the_results": {"notes": ["At Ba and Rh, a coarser mesh of k-points may change the gradient by up to a quarter, or by 0.04 × 10²¹ V/m² where it is small.", "The remaining notes are on the crystal's structure and ground state.", "Only some starts reach its moments, and DFT often gives such a metal moments that the real one lacks, so this one's may not be real."]}, "run_times": {"this_property": ["r²SCAN+rVV10 single point with electric field gradients (6 atoms, 2,700 k-points, spin-polarised): 8.1 min on 4 vCPUs (Intel Xeon).", "r²SCAN+rVV10 single point with electric field gradients on a coarser k-mesh as a check (6 atoms, 1,280 k-points, spin-polarised): 3.0 min on 4 vCPUs (Intel Xeon).", "Together these used 44 vCPU-minutes."]}}